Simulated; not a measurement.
{"material": "amorphous Al₀.₅Zr₀.₅O₁.₂₇N₀.₃₂ on monolayer MoTe₂", "family": "amorphous insulators on monolayer channels", "design": {"channel": "MoTe2", "host": "Al", "guest": "Zr", "share": 0.5, "nitrogen": 0.2}, "what": "one cell of amorphous Al₀.₅Zr₀.₅O₁.₂₇N₀.₃₂", "formula": "Al22Zr22N14O56", "method": "Quenched from the melt with the learned potential PET-MAD, which also gave the vibrations, and relaxed with its cell in r²SCAN (our DFT code). The gap with vibrations is from one snapshot, so its difference from the gap at rest is noisy. A gap is at Γ. It passes over one filled level for every 20 anions, and up to as many empty ones that are spread over fewer than ten atoms. The optical permittivity is from r²SCAN in VASP.", "check_against_measurements": {"summary": "This method failed its check, against 20 barriers for holes by photoemission on MoS₂ and WS₂ of one or more layers. A change of insulator was 1.31 eV off (root mean square), where 0.5 was allowed and predicting no change gives 1.28. The values were 1.0 eV off, and the worst, one each of TiO₂ and ZnO, 2.5 eV. Three changes of channel on silica were 0.95 eV off, against 0.57. Six conduction edges by internal photoemission were from 0.4 eV too low to 1.4 eV too high. These figures are from before hydrogen was tethered to the anions in the melt. The channel's gap, which the barrier for electrons subtracts, is unchecked, as are the density, the permittivity and the bonds.", "properties": {}}, "caveats": ["By our own rule, a cell is partly crystallised if its cations' strongest Bragg peak is over half a perfect crystal's. Glassy ones have 0.15 to 0.4 of it, and some lie between.", "The hybrid's gaps of these glasses can miss those of real films by about 2 eV either way. Silica's is 9.9 eV against a measured 8.9 (Afanas'ev and Stesmans, 2000)."], "quench_ps": 14.4, "partly_crystallised": false, "density_g_cm3": 4.161, "optical_permittivity_zz": 3.957, "gap_ev": {"r2scan": 3.709, "hse06": 4.599, "dielectric_dependent_pbe0": 5.37, "dielectric_dependent_pbe0_with_vibrations": 5.114}, "cations": {"Al": {"anions_around": 4.182, "median_bond_angstrom": 1.805}, "Zr": {"anions_around": 6.0, "median_bond_angstrom": 2.14}}, "largest_force_left_ev_angstrom": 0.07, "structure_from_learned_potential": {"lattice_angstrom": [[11.362, 0.0, 0.0], [0.0, 11.362, 0.0], [0.0, 0.0, 11.362]], "sites_fractional": [["O", 0.8236, 0.946, 0.3863], ["O", 0.1404, 0.131, 0.0977], ["Zr", 0.7959, 0.1126, 0.2527], ["Zr", 0.9885, 0.723, 0.6601], ["Al", 0.1079, 0.1961, 0.9656], ["O", 0.3827, 0.6207, 0.3413], ["O", 0.641, 0.3734, 0.0179], ["Al", 0.7929, 0.6084, 0.8774], ["Al", 0.2708, 0.5124, 0.3786], ["O", 0.5358, 0.2803, 0.2196], ["Al", 0.754, 0.0997, 0.7785], ["N", 0.151, 0.6006, 0.3108], ["O", 0.6245, 0.0725, 0.8631], ["Al", 0.5705, 0.9336, 0.9264], ["Al", 0.0166, 0.5436, 0.3997], ["Al", 0.5281, 0.1895, 0.6926], ["Zr", 0.2113, 0.9796, 0.445], ["N", 0.3075, 0.5006, 0.5333], ["Al", 0.5953, 0.9296, 0.6653], ["O", 0.1965, 0.2991, 0.9076], ["O", 0.4818, 0.2462, 0.8268], ["O", 0.2274, 0.5073, 0.7976], ["Zr", 0.5437, 0.1759, 1.0], ["Zr", 0.9619, 0.8544, 0.3146], ["O", 0.9492, 0.7354, 0.1863], ["N", 0.9822, 0.1733, 0.2787], ["O", 0.0487, 0.0546, 0.4733], ["Al", 0.796, 0.9952, 0.0293], ["N", 0.5981, 0.6553, 0.4132], ["Zr", 0.8068, 0.3001, 0.9929], ["O", 0.8207, 0.3369, 0.1824], ["N", 0.5121, 0.2445, 0.5261], ["Zr", 0.3855, 0.3702, 0.1747], ["O", 0.2591, 0.7924, 0.448], ["O", 0.3797, 0.9741, 0.3402], ["Zr", 0.342, 0.3623, 0.8556], ["Zr", 0.666, 0.8382, 0.3915], ["N", 0.4772, 0.016, 0.0369], ["O", 0.9825, 0.5114, 0.1438], ["O", 0.8007, 0.2025, 0.4232], ["N", 0.5689, 0.8429, 0.7937], ["O", 0.6152, 0.0263, 0.3292], ["O", 0.2399, 0.943, 0.6095], ["Al", 0.87, 0.6012, 0.2043], ["Zr", 0.4874, 0.0603, 0.4564], ["O", 0.1674, 0.6995, 0.6799], ["O", 0.0589, 0.9018, 0.9614], ["O", 0.8484, 0.0075, 0.8836], ["N", 0.5935, 0.7876, 0.2206], ["O", 0.842, 0.7028, 0.9858], ["Zr", 0.0223, 0.3271, 0.1887], ["Zr", 0.6591, 0.4089, 0.2222], ["O", 0.3985, 0.2892, 0.0246], ["O", 0.9826, 0.2805, 0.0175], ["Zr", 0.9049, 0.9722, 0.5682], ["O", 0.8744, 0.5982, 0.3624], ["O", 0.3153, 0.7392, 0.8715], ["O", 0.644, 0.6204, 0.9298], ["O", 0.0579, 0.1204, 0.8365], ["Al", 0.2641, 0.7941, 0.6077], ["Al", 0.0455, 0.0523, 0.1846], ["O", 0.5552, 0.8916, 0.515], ["Al", 0.9947, 0.9751, 0.8434], ["O", 0.681, 0.2124, 0.682], ["O", 0.7415, 0.9919, 0.6567], ["N", 0.7287, 0.1418, 0.0746], ["O", 0.0032, 0.3729, 0.7229], ["O", 0.7768, 0.7617, 0.5262], ["N", 0.178, 0.6485, 0.0278], ["O", 0.4455, 0.5105, 0.8959], ["O", 0.3085, 0.1301, 0.466], ["O", 0.4001, 0.7308, 0.6483], ["Al", 0.3246, 0.7336, 0.0316], ["Zr", 0.3353, 0.2979, 0.5133], ["Al", 0.9741, 0.2231, 0.7527], ["Zr", 0.1618, 0.4561, 0.6422], ["N", 0.9756, 0.8925, 0.7079], ["O", 0.8394, 0.2252, 0.8325], ["Al", 0.5232, 0.6447, 0.2646], ["Zr", 0.7314, 0.5925, 0.5168], ["O", 0.8414, 0.6145, 0.7219], ["Al", 0.6561, 0.7334, 0.0655], ["O", 0.1396, 0.3049, 0.5311], ["Al", 0.188, 0.649, 0.8451], ["O", 0.3059, 0.3211, 0.6847], ["O", 0.7227, 0.5871, 0.1592], ["O", 0.1112, 0.9389, 0.2763], ["Al", 0.8711, 0.4543, 0.7279], ["Zr", 0.4581, 0.9156, 0.1874], ["O", 0.0032, 0.8187, 0.4852], ["Al", 0.1362, 0.5512, 0.1485], ["O", 0.5854, 0.5763, 0.6389], ["N", 0.896, 0.983, 0.1614], ["Zr", 0.456, 0.6165, 0.5306], ["O", 0.4884, 0.7468, 0.0074], ["O", 0.0289, 0.5563, 0.5549], ["O", 0.4933, 0.0475, 0.6455], ["O", 0.3211, 0.3698, 0.3427], ["Zr", 0.4858, 0.6934, 0.818], ["O", 0.1926, 0.4048, 0.1545], ["O", 0.7923, 0.4244, 0.598], ["O", 0.6701, 0.4298, 0.3984], ["Al", 0.2631, 0.7286, 0.3074], ["Zr", 0.0142, 0.7452, 0.0075], ["Al", 0.5578, 0.5045, 0.9993], ["O", 0.8238, 0.4558, 0.8772], ["O", 0.0306, 0.6728, 0.8413], ["O", 0.9261, 0.1544, 0.6231], ["Zr", 0.9939, 0.2277, 0.4564], ["O", 0.0065, 0.3919, 0.3616], ["N", 0.5011, 0.5148, 0.1584], ["N", 0.3234, 0.7973, 0.1779], ["O", 0.6897, 0.8804, 0.0171], ["Zr", 0.692, 0.2957, 0.5222]]}, "structure_after_r2scan": {"lattice_angstrom": [[11.21, -0.123, 0.177], [-0.123, 11.742, 0.102], [0.177, 0.102, 11.2]], "sites_fractional": [["O", 0.8203, 0.9388, 0.3941], ["O", 0.1535, 0.1175, 0.0748], ["Zr", 0.7956, 0.1282, 0.2508], ["Zr", 0.9863, 0.7282, 0.6552], ["Al", 0.1096, 0.1982, 0.9587], ["O", 0.3914, 0.6237, 0.3416], ["O", 0.6429, 0.3769, 0.0193], ["Al", 0.8007, 0.6089, 0.883], ["Al", 0.2781, 0.5119, 0.3746], ["O", 0.5179, 0.2777, 0.2183], ["Al", 0.7547, 0.1013, 0.774], ["N", 0.1551, 0.5956, 0.3129], ["O", 0.6177, 0.072, 0.857], ["Al", 0.5645, 0.9352, 0.9194], ["Al", 0.0227, 0.5361, 0.4119], ["Al", 0.5279, 0.1826, 0.6914], ["Zr", 0.2213, 0.982, 0.4318], ["N", 0.3074, 0.4942, 0.5307], ["Al", 0.5961, 0.9324, 0.6579], ["O", 0.1868, 0.3065, 0.8883], ["O", 0.4798, 0.2427, 0.825], ["O", 0.2224, 0.5145, 0.796], ["Zr", 0.5333, 0.1679, 0.9982], ["Zr", 0.9635, 0.8681, 0.311], ["O", 0.9342, 0.7381, 0.2015], ["N", 0.0006, 0.1805, 0.2746], ["O", 0.0545, 0.051, 0.4703], ["Al", 0.7936, 0.0064, 0.0295], ["N", 0.6051, 0.6469, 0.4218], ["Zr", 0.806, 0.2993, 0.9929], ["O", 0.816, 0.3225, 0.1898], ["N", 0.512, 0.2423, 0.5286], ["Zr", 0.3763, 0.3687, 0.1673], ["O", 0.2538, 0.7961, 0.4422], ["O", 0.399, 0.9672, 0.3329], ["Zr", 0.3463, 0.3626, 0.8547], ["Zr", 0.6736, 0.8177, 0.3989], ["N", 0.4687, 0.0114, 0.0338], ["O", 0.9729, 0.5187, 0.1559], ["O", 0.8153, 0.2117, 0.425], ["N", 0.5666, 0.8437, 0.7879], ["O", 0.6345, 0.0775, 0.3327], ["O", 0.2553, 0.9477, 0.5969], ["Al", 0.8627, 0.6007, 0.2293], ["Zr", 0.4958, 0.0683, 0.4485], ["O", 0.1631, 0.7211, 0.6883], ["O", 0.0492, 0.8953, 0.9574], ["O", 0.8476, 0.0164, 0.8797], ["N", 0.6057, 0.7795, 0.2187], ["O", 0.8225, 0.7061, 0.0002], ["Zr", 0.0143, 0.3374, 0.193], ["Zr", 0.6494, 0.3965, 0.2257], ["O", 0.3872, 0.2801, 0.0208], ["O", 0.9836, 0.2756, 0.0228], ["Zr", 0.9075, 0.9718, 0.5676], ["O", 0.8764, 0.5849, 0.3864], ["O", 0.3176, 0.7296, 0.8681], ["O", 0.6431, 0.62, 0.929], ["O", 0.0576, 0.121, 0.8327], ["Al", 0.2674, 0.8016, 0.6019], ["Al", 0.0521, 0.0624, 0.177], ["O", 0.5658, 0.8986, 0.5044], ["Al", 0.9942, 0.9769, 0.8404], ["O", 0.6834, 0.207, 0.6783], ["O", 0.7431, 0.9936, 0.6556], ["N", 0.7216, 0.1464, 0.0699], ["O", 0.9966, 0.3676, 0.7197], ["O", 0.7795, 0.7528, 0.5361], ["N", 0.1676, 0.6556, 0.0281], ["O", 0.4414, 0.5077, 0.9038], ["O", 0.3168, 0.1334, 0.441], ["O", 0.3992, 0.7312, 0.6388], ["Al", 0.3209, 0.7332, 0.0276], ["Zr", 0.3368, 0.2947, 0.5073], ["Al", 0.9738, 0.2209, 0.7508], ["Zr", 0.1636, 0.4418, 0.6507], ["N", 0.9716, 0.8894, 0.7088], ["O", 0.8355, 0.2283, 0.8326], ["Al", 0.5514, 0.6297, 0.2631], ["Zr", 0.7328, 0.5879, 0.5342], ["O", 0.8373, 0.6101, 0.7199], ["Al", 0.659, 0.7481, 0.051], ["O", 0.1453, 0.2907, 0.5419], ["Al", 0.1792, 0.6509, 0.8431], ["O", 0.3169, 0.329, 0.6821], ["O", 0.7143, 0.5688, 0.1968], ["O", 0.1155, 0.9503, 0.2677], ["Al", 0.8707, 0.4541, 0.7314], ["Zr", 0.4588, 0.8983, 0.178], ["O", 0.0022, 0.8206, 0.4819], ["Al", 0.1311, 0.5553, 0.1507], ["O", 0.5754, 0.5835, 0.6576], ["N", 0.8955, 0.9976, 0.1617], ["Zr", 0.4522, 0.6091, 0.5336], ["O", 0.4908, 0.7577, 0.0055], ["O", 0.0417, 0.5527, 0.5669], ["O", 0.4966, 0.0459, 0.6399], ["O", 0.3146, 0.3713, 0.3387], ["Zr", 0.4902, 0.693, 0.8095], ["O", 0.1848, 0.413, 0.1454], ["O", 0.7827, 0.4251, 0.6079], ["O", 0.6577, 0.4222, 0.4016], ["Al", 0.2673, 0.7218, 0.3097], ["Zr", 0.0049, 0.746, 0.0132], ["Al", 0.5596, 0.503, 0.0003], ["O", 0.8324, 0.4613, 0.886], ["O", 0.0133, 0.6697, 0.8482], ["O", 0.9272, 0.1465, 0.6265], ["Zr", 0.0031, 0.2213, 0.4563], ["O", 0.0126, 0.3895, 0.3724], ["N", 0.498, 0.5074, 0.1602], ["N", 0.3156, 0.7944, 0.1742], ["O", 0.6862, 0.8939, 0.012], ["Zr", 0.6957, 0.2952, 0.5218]]}, "run_times": ["r²SCAN and HSE06 on the channel in our DFT code, 2 runs (3 to 12 atoms): 17 to 235 s each on 16 vCPUs (AMD EPYC, Intel Xeon).", "melt, quench and vibrations of the glass with PET-MAD, 6 runs (114 atoms): 2,313 to 2,635 s each on 4 vCPUs (AMD EPYC).", "r²SCAN relaxation of the glass in our DFT code, 6 runs (114 atoms): 119 to 658 s each on 16 vCPUs (AMD EPYC).", "levels of the glass in our DFT code, once with HSE06 and twice with dielectric-dependent PBE0, 6 runs (114 atoms): 182 to 425 s each on 16 vCPUs (AMD EPYC, Intel Xeon).", "melt and quench of the film with PET-MAD, 16 runs (167 atoms): 1,622 to 3,018 s each on 4 vCPUs (AMD EPYC, Intel Xeon).", "relaxation of the sheet on the film with PET-MAD and D3, 16 runs (203 atoms): 505 to 821 s each on 4 vCPUs (AMD EPYC).", "r²SCAN+rVV10 relaxation of the stack in our DFT code, 16 runs (203 atoms): 122 to 221 s each on 16 vCPUs (AMD EPYC, Intel Xeon)."]}